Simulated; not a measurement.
{"formula": "Sr2CaSbN", "space_group": "P4/mmm", "property": "Mössbauer parameters", "of": {"nucleus": "121Sb"}, "method": {"name": "r²SCAN+rVV10", "program": "dft", "known_error": "In our tests its isomer shifts missed 16 measured ones by 0.5 mm/s on average, and its quadrupole couplings missed 83 measured ones of various elements, three of them Sb's, by 10% in the median."}, "notes": ["The parameters are for atoms at rest. Velocities are for the γ ray of 37.13 keV. The coupling is eQVzz, for the ground level's tabulated quadrupole moment Q of −543 mb (Stone, IAEA, INDC(NDS)-0833, 2021).", "The isomer shift is against InSb, from the density at the nucleus by a straight line that is fitted to the measured shifts of 16 sites. In our tests that line put InSb itself at +0.47 mm/s, and not at zero. How well it ranks similar crystals hasn't been tested.", "Spin–orbit coupling is left out, which can move the gradients at and beside Sb. In our tests it moved some heavy elements' by next to nothing, and Bi's in Bi₂Se₃ by over half."], "caution": "The crystal's structure or ground state is in some doubt; see the notes after the results.", "values": {"sites": {"Sb": {"isomer_shift_mm_per_s": 1.66, "quadrupole_coupling_mm_per_s": 3.75, "Vzz_1e21_V_per_m2": -8.56, "asymmetry": 0, "Vzz_axis": "along c"}}}, "structure": {"cell": {"a": 5.16, "c": 4.865}, "sites": [["Sr", "2e", 0, 0.5, 0.5], ["Ca", "1a", 0, 0, 0], ["Sb", "1c", 0.5, 0.5, 0], ["N", "1b", 0, 0, 0.5]], "relaxed_in": "r²SCAN+rVV10", "starting_structure": "a calculated one from the Alexandria database"}, "ground_state": {"method": "r²SCAN+rVV10", "program": "dft", "energy_above_hull_meV_per_atom": 16, "magnetic_order": "none"}, "notes_on_the_results": {"notes": ["By Löwdin's projections, Sb's valence shell holds 1.47 s and 4.01 p electrons, of which the p orbital along the axis of Vzz holds 1.36 electrons, and the two across it 1.32 each on average. These counts move charge from anions to cations, so they compare only between sites with like neighbours, and to about 0.03 electron. In our tests an imbalance of under 0.2 electron followed the gradient poorly. In a few test crystals an s electron was worth about −19 mm/s of shift, and a p electron +1.", "The remaining notes are on the crystal's structure and ground state.", "In r²SCAN+rVV10, a gap as narrow as this crystal's is often half the real one, or less."]}, "run_times": {"this_property": ["r²SCAN+rVV10 single point with electric field gradients (5 atoms, 288 k-points): 9 s on 4 vCPUs (AMD EPYC).", "r²SCAN+rVV10 single point (5 atoms, 288 k-points): 11 s on 4 vCPUs (AMD EPYC).", "Together these used 80 vCPU-seconds."]}}